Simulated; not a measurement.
{"formula": "Sc4RhPd2Ga", "space_group": "R-3m", "property": "relaxed structure and formation energy", "method": {"name": "r²SCAN", "program": "dft", "known_error": "On alloys and other crystals with few anions or none in our tests, it missed measured formation enthalpies by 0.05 eV per atom and volumes by 1.5% on average. Its competing phases and elements may have used any of our builds. Put on one zero, their energies agreed within 0.13 meV per atom in nine of ten, but about one magnetic run in fifty ended in another state."}, "notes": ["A learned potential took the relaxation's first steps, and DFT finished it. No distortion of lower symmetry was looked for, except any that an order of spins or orbitals brings, so the crystal may be unstable against one.", "The hull is built from a list of measured and predicted phases of these elements, in the same method. Most of those were relaxed by a learned potential and then loosely by DFT, which in a few left the potential's cell as it was.", "In our tests the cohesive energies of 22 transition metals missed by 0.4 eV per atom on average, and a compound carries its elements' errors in proportion.", "The states at the Fermi level are averaged over about 0.1 eV.", "A label such as Sc1 counts that element's sites, in the structure's order.", "The formation energy is relative to hcp Sc (ferromagnetic in r²SCAN, unlike the real metal; the moments lower that metal by about 40 meV per Sc atom), fcc Rh, fcc Pd (ferromagnetic in r²SCAN, unlike the real metal; the moments lower that metal by about 10 meV per Pd atom) and α-Ga.", "Our list of phases has no other structure of this formula, so none was compared."], "structure": {"cell": {"a": 4.65, "c": 22.832}, "sites": [["Sc", "6c", 0, 0, 0.121], ["Sc", "6c", 0, 0, 0.372], ["Rh", "3a", 0, 0, 0], ["Pd", "6c", 0, 0, 0.2479], ["Ga", "3b", 0, 0, 0.5]], "relaxed_in": "r²SCAN", "before_relaxation": {"source": "a calculated one from the Alexandria database", "space_group": "R-3m", "cell": {"a": 4.675, "c": 22.942}, "sites": [["Sc", "6c", 0, 0, 0.1209], ["Sc", "6c", 0, 0, 0.372], ["Rh", "3a", 0, 0, 0], ["Pd", "6c", 0, 0, 0.2475], ["Ga", "3b", 0, 0, 0.5]]}}, "values": {"formation_energy_eV_per_atom": -0.882, "energy_above_hull_meV_per_atom": 11, "cohesive_energy_eV_per_atom": 4.96, "band_gap_eV": 0.0, "states_at_fermi_level_per_eV_per_atom": 0.41, "unenhanced_sommerfeld_coefficient_mJ_per_K2_per_mol_of_atoms": 0.96, "density_g_per_cm3": 6.59, "volume_Å3_per_atom": 17.81, "magnetic_order": "none", "dimensions_of_bonding": 3, "is_polar": false, "nearest_neighbours_Å": {"Sc–Rh": 2.76, "Sc–Pd": 2.8, "Sc–Ga": 2.88}, "neighbours": {"Sc1": "1 Rh at 2.76 Å, 4 Pd (3 at 2.80 and 1 at 2.90 Å), 3 Ga at 2.88 Å and 6 Sc (3 at 3.28 and 3 at 3.40 Å)", "Sc2": "3 Rh at 2.83 Å, 4 Pd (1 at 2.83 and 3 at 2.89 Å), 1 Ga at 2.92 Å and 6 Sc (3 at 3.21 and 3 at 3.28 Å)", "Rh": "8 Sc (2 at 2.76 and 6 at 2.83 Å) and 6 Pd at 3.32 Å", "Pd": "8 Sc at 2.80 to 2.90 Å, 3 Ga at 3.26 Å and 3 Rh at 3.32 Å", "Ga": "8 Sc (6 at 2.88 and 2 at 2.92 Å) and 6 Pd at 3.26 Å"}, "lowest_mixture_of_other_formulas": [{"formula": "Sc4Pd3Ga", "space_group": "R-3m", "share_of_atoms": 0.667, "formation_energy_eV_per_atom": -0.851, "structure_is_from": "Alexandria"}, {"formula": "ScRh", "space_group": "Pm-3m", "share_of_atoms": 0.25, "formation_energy_eV_per_atom": -1.075, "structure_is_from": "the Materials Project"}, {"formula": "ScGa", "space_group": "Cmcm", "share_of_atoms": 0.083, "formation_energy_eV_per_atom": -0.683, "structure_is_from": "the Materials Project"}], "energy_above_that_mixture_meV_per_atom": 11}, "notes_on_the_results": {"notes": ["No lower state came from starting with parallel spins."]}, "run_times": {"relaxation_and_ground_state": ["The learned potential PET-MAD, first guess at the structure, which DFT may not use (8 atoms): 10 s on 4 vCPUs (AMD EPYC).", "r²SCAN single point, 5 runs (8 atoms): from 9 s (256 k-points, light settings) to 20 s (784 k-points) on 4 vCPUs (AMD EPYC), summing to 66 s.", "r²SCAN relaxation (8 atoms, 256 k-points, 4 steps): 15 s on 4 vCPUs (AMD EPYC).", "r²SCAN single point with band energies (8 atoms, 338 k-points, bands at 154 k-points): 24 s on 4 vCPUs (AMD EPYC).", "Together these used 7.7 vCPU-minutes."]}}